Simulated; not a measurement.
{"formula": "HfTi2InC", "space_group": "P4/mmm", "property": "magnetic ground state among collinear orders", "method": {"name": "r²SCAN", "program": "dft", "known_error": "On metals with no moment on V to Ni or in an f shell in our tests, it told rightly whether a magnet has a net moment or is an antiferromagnet in 4 of 7, gave moments to 7 of 18 that have no magnetic order, and made weak magnets' moments several times too large. Its competing phases and elements may have used any of our builds. Put on one zero, their energies agreed within 0.13 meV per atom in nine of ten, but about one magnetic run in fifty ended in another state."}, "notes": ["The moments are spins alone, and a site's is that within a sphere whose radius is about 0.4 of its atom's shortest bond.", "The values with spin–orbit coupling rest on a further run, with no atom moved and the spins started along c. All the others leave it out.", "The polarisation is averaged over about 0.1 eV."], "caution": "Some of these results are doubtful; see the notes after them.", "values": {"magnetic_order": "ferrimagnetic", "kind_of_order_is_decided_in_this_method": false, "net_moment_μB_per_formula_unit": 0.43, "magnetisation_T": 0.062, "site_moments_μB": {"Ti": [0.31, 0.24, -0.28], "C": [-0.01, -0.03]}, "spin_polarisation_at_fermi_level_percent": 11, "with_spin_orbit": {"sizes_of_spin_moments_μB": {"Ti": 0.26}, "net_spin_moment_μB_per_formula_unit": 0.4}, "without_it_on_the_same_k_points": {"sizes_of_spin_moments_μB": {"Ti": 0.26}, "net_spin_moment_μB_per_formula_unit": 0.4}, "list_of_orders": [{"order": "parallel spins", "energy_meV_per_magnetic_atom": 0}, {"order": "the ground state's order (spins opposed in half of the Ti–Ti pairs at 3.00 Å and half at 4.51 Å)", "energy_meV_per_magnetic_atom": 0.3}, {"order": "spins opposed in none of the Ti–Ti pairs at 3.00 Å and all at 4.51 Å", "energy_meV_per_magnetic_atom": 8.5}, {"order": "spins opposed in all of the Ti–Ti pairs at 3.00 Å and none at 4.51 Å", "energy_meV_per_magnetic_atom": 10.7}]}, "structure": {"cell": {"a": 4.252, "c": 4.497}, "sites": [["Hf", "1a", 0, 0, 0], ["Ti", "2e", 0, 0.5, 0.5], ["In", "1c", 0.5, 0.5, 0], ["C", "1b", 0, 0, 0.5]], "relaxed_in": "r²SCAN", "starting_structure": "a calculated one from the Alexandria database"}, "ground_state": {"method": "r²SCAN", "program": "dft", "energy_above_hull_meV_per_atom": 42}, "notes_on_the_results": {"notes": ["By their coarse meshes of k-points, the list's energies can be several meV off.", "The magnetic order is undecided, since the lowest states are too close to rank with confidence. One of them has a net moment of 1.0 μB per formula unit, and the values are for another. Spins are opposed in half of the Ti–Ti pairs at 3.01 Å and in 1/4 at 4.25 Å. DFT often gives a metal weak moments that the real one lacks, so this one's may not be real.", "This is the lowest state found from eight collinear starts. The list's distances and energies, per Ti, are from rougher runs with fewer k-points, on the structure relaxed from parallel spins. With the two compared states relaxed and with the full k-points, this state lies 0.4 meV per Ti below parallel spins. The list leaves out the state without moments, which lies at +12.4."]}}